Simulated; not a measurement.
{"formula": "RbCoInF6", "space_group": "C2/c", "property": "magnetic ground state among collinear orders", "method": {"name": "r²SCAN+U (U = 2.3 eV on Co)", "program": "dft", "known_error": "On oxides and halides with a U in our tests, it told rightly whether a magnet has a net moment or is an antiferromagnet in 158 of 184, missed measured ordered moments by 0.3 μB on average, and gave an order to 10 of 11 that really have none. Its competing phases and elements may have used any of our builds. Put on one zero, their energies agreed within 0.13 meV per atom in nine of ten, but about one magnetic run in fifty ended in another state."}, "notes": ["The moments are spins alone, and a site's is that within a sphere whose radius is about 0.4 of its atom's shortest bond.", "In our tests on five chlorides and bromides, the gap in r²SCAN with a U was up to 1.5 eV too narrow. We have tested no fluoride, whose gap may be several eV too narrow.", "With a U, an order of the d orbitals can distort a crystal far more than it really does."], "caution": "Some of these results are doubtful; see the notes after them.", "structure": {"cell": {"a": 10.68, "b": 10.855, "c": 7.417, "beta": 133.61}, "sites": [["Rb", "4e", 0, 0.3169, 0.25], ["Co", "4a", 0, 0, 0], ["In", "4c", 0.25, 0.25, 0], ["F", "4e", 0, 0.0588, 0.25], ["F", "4e", 0, 0.6727, 0.25], ["F", "8f", 0.1865, 0.1338, 0.1465], ["F", "8f", 0.1881, 0.1311, 0.7317]], "relaxed_in": "r²SCAN+U (U = 2.3 eV on Co)", "starting_structure": "a calculated one from the Alexandria database"}, "values": {"magnetic_order": "antiferromagnetic", "kind_of_order_is_decided_in_this_method": true, "net_moment_μB_per_formula_unit": 0.0, "site_moments_μB": {"Co": [2.61, -2.61]}, "list_of_orders": [{"order": "the ground state's order (spins opposed in all of the Co–Co pairs at 3.70 Å and all at 6.67 Å)", "energy_meV_per_magnetic_atom": -7.8}, {"order": "spins opposed in all of the Co–Co pairs at 3.70 Å and half at 6.67 Å", "energy_meV_per_magnetic_atom": -7.6}, {"order": "spins opposed in all of the Co–Co pairs at 3.70 Å and none at 6.67 Å", "energy_meV_per_magnetic_atom": -7.4}, {"order": "spins opposed in half of the Co–Co pairs at 3.70 Å and half at 6.67 Å", "energy_meV_per_magnetic_atom": -3.9}, {"order": "parallel spins", "energy_meV_per_magnetic_atom": 0}]}, "ground_state": {"method": "r²SCAN+U", "program": "dft", "energy_above_hull_meV_per_atom": 33}, "notes_on_the_results": {"notes": ["By their coarse meshes of k-points, the list's energies can be several meV off.", "The crystal's structure is within 0.1 Å of space group Imma.", "The crystal's relaxation began in space group Imma with 18 atoms in the primitive cell, and didn't keep that symmetry.", "Spins are opposed in all of the Co–Co pairs at 3.71 Å. The spins form alternating (1 1 −1) layers, 3.1 Å apart. The pairs that F bridges at over 140° are Co–F–Co at 3.71 Å (142°), all opposed.", "This is the lowest state found from eight collinear starts. The list's distances and energies, per Co, are from rougher runs with fewer k-points, on the structure relaxed from parallel spins. With the two compared states relaxed and with the full k-points, this state lies 8.1 meV per Co below parallel spins. The list leaves out further states, from −0.5 up.", "The electrons with a U may settle in several states, and this is the lowest that a search found in this cell. The orbitals with a U have less symmetry than the starting structure, and the atoms were free to follow."]}}